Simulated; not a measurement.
{"series": "Si–Si + HF → Si–F + H–Si, at the vacancy that O100 leaves in a stack of HfO₂/SiO₂ on Si(001), and in stacks of the same bonding, by the channel's share of Ge", "what_changes": "the channel's share of Ge", "about": "These values are gathered from the members' own records, and the series may have further members that aren't given here. A pair of members is compared in the methods that have both. The methods disagree on it if two put it in opposite orders, each by more than any stated margin, and it's otherwise too close to tell if one is within that margin. Signs are counted likewise. A percentage is null where the mean size is within the margin. Agreement between methods doesn't show that they're right.", "quantities": [{"quantity": "the barrier from the start, in eV", "methods_and_checks": ["Plane-wave PAW DFT, with waves that fade out about a cutoff of 510 eV and end at 561, the one k-point (¼, ¼, ¼) and 0.01 eV of Gaussian smearing. A learned potential proposed each route, and r²SCAN and HSE06 each relaxed its ends and its elastic band, unless a member's note says otherwise. The other hybrids are single points on HSE06's path, and the other functionals on r²SCAN's. Each member has its own lowest route, so the partner atoms can differ, as well as what the series changes. A route has a start and an end. Each is this route's own local minimum, with the reactants or the products side by side, and their lowest form can lie well under it. A site alone was relaxed once from the clean stack's structure, with no search for lower forms. Against 10 measured activation energies of H₂'s reaction with dangling bonds and of the H's loss, with zero-point terms, HSE06 was 0.35 eV off on average (16% of their size). That missed our marks, but beat predicting no change between like cases. The others' mean misses were: HISS 0.36 eV (17%), r²SCAN 0.39 eV (18%). At the Si and Ge of a channel, its barriers counted from H₂ in the gas were on average 0.33 eV too low (21%), and its energies to free an H atom 0.48 eV too high (18%). Some of the measured barriers count from H₂ dissolved in the oxide, which could move that first error by 0.1 eV (6%) either way. Those are all in Si, SiGe, SiC or SiO₂, and no other material's, passivant's or step's energy was checked."], "members": [{"member": "0%: a vacancy of O, with Si", "note": "In HSE06 and r²SCAN the program warned that an end may lie above its minimum, which would make the barrier from it too low. In HSE06 the path dips at least 0.07 eV under its start on that side of the top, so the barrier from that dip is higher. In r²SCAN another route's start, with the reactants placed otherwise, lies 0.06 eV under this one's, so the barrier from there is that much higher.", "HSE06": 1.16, "HISS": 1.29, "r²SCAN": 1.08, "r²SCAN+rVV10": 1.09, "RPBE": 0.95}, {"member": "25%: a vacancy of O, with Si₀.₇₅Ge₀.₂₅", "note": "In r²SCAN another route's end, with the products placed otherwise, lies 0.08 eV under this one's, so the barrier from there is that much higher.", "HSE06": 1.25, "HISS": 1.35, "r²SCAN": 1.11, "r²SCAN+rVV10": 1.09, "RPBE": 1.15}], "agreement": {"margin": 0.05, "all methods": {"on_each_member's_sign": {"agree": 2, "disagree": 0}, "on_each_pair's_order": {"agree": 0, "disagree": 0, "too_close_to_tell": 1}}, "HISS against HSE06": {"on_each_member's_sign": {"agree": 2, "disagree": 0}, "on_each_pair's_order": {"agree": 1, "disagree": 0}, "mean_difference": 0.115, "mean_absolute_difference_as_percent_of_the_mean_size": 9.5, "mean_absolute_difference_in_changes_between_members_as_percent_of_their_mean_size": 33.3}, "r²SCAN against HSE06": {"on_each_member's_sign": {"agree": 2, "disagree": 0}, "on_each_pair's_order": {"agree": 0, "disagree": 0, "too_close_to_tell": 1}, "mean_difference": -0.11, "mean_absolute_difference_as_percent_of_the_mean_size": 9.1, "mean_absolute_difference_in_changes_between_members_as_percent_of_their_mean_size": 66.7}, "r²SCAN+rVV10 against HSE06": {"on_each_member's_sign": {"agree": 2, "disagree": 0}, "on_each_pair's_order": {"agree": 0, "disagree": 0, "too_close_to_tell": 1}, "mean_difference": -0.115, "mean_absolute_difference_as_percent_of_the_mean_size": 9.5, "mean_absolute_difference_in_changes_between_members_as_percent_of_their_mean_size": 100.0}, "RPBE against HSE06": {"on_each_member's_sign": {"agree": 2, "disagree": 0}, "on_each_pair's_order": {"agree": 1, "disagree": 0}, "mean_difference": -0.155, "mean_absolute_difference_as_percent_of_the_mean_size": 12.9, "mean_absolute_difference_in_changes_between_members_as_percent_of_their_mean_size": 122.2}}}, {"quantity": "the reverse barrier, in eV", "methods_and_checks": ["Plane-wave PAW DFT, with waves that fade out about a cutoff of 510 eV and end at 561, the one k-point (¼, ¼, ¼) and 0.01 eV of Gaussian smearing. A learned potential proposed each route, and r²SCAN and HSE06 each relaxed its ends and its elastic band, unless a member's note says otherwise. The other hybrids are single points on HSE06's path, and the other functionals on r²SCAN's. Each member has its own lowest route, so the partner atoms can differ, as well as what the series changes. A route has a start and an end. Each is this route's own local minimum, with the reactants or the products side by side, and their lowest form can lie well under it. A site alone was relaxed once from the clean stack's structure, with no search for lower forms. Against 10 measured activation energies of H₂'s reaction with dangling bonds and of the H's loss, with zero-point terms, HSE06 was 0.35 eV off on average (16% of their size). That missed our marks, but beat predicting no change between like cases. The others' mean misses were: HISS 0.36 eV (17%), r²SCAN 0.39 eV (18%). At the Si and Ge of a channel, its barriers counted from H₂ in the gas were on average 0.33 eV too low (21%), and its energies to free an H atom 0.48 eV too high (18%). Some of the measured barriers count from H₂ dissolved in the oxide, which could move that first error by 0.1 eV (6%) either way. Those are all in Si, SiGe, SiC or SiO₂, and no other material's, passivant's or step's energy was checked."], "members": [{"member": "0%: a vacancy of O, with Si", "note": "In HSE06 and r²SCAN the program warned that an end may lie above its minimum, which would make the barrier from it too low. In HSE06 the path dips at least 0.07 eV under its start on that side of the top, so the barrier from that dip is higher. In r²SCAN another route's start, with the reactants placed otherwise, lies 0.06 eV under this one's, so the barrier from there is that much higher.", "HSE06": 2.83, "HISS": 3.13, "r²SCAN": 2.8, "r²SCAN+rVV10": 2.77, "RPBE": 2.49}, {"member": "25%: a vacancy of O, with Si₀.₇₅Ge₀.₂₅", "note": "In r²SCAN another route's end, with the products placed otherwise, lies 0.08 eV under this one's, so the barrier from there is that much higher.", "HSE06": 2.8, "HISS": 3.08, "r²SCAN": 2.75, "r²SCAN+rVV10": 2.72, "RPBE": 2.47}], "agreement": {"margin": 0.05, "all methods": {"on_each_member's_sign": {"agree": 2, "disagree": 0}, "on_each_pair's_order": {"agree": 0, "disagree": 0, "too_close_to_tell": 1}}, "HISS against HSE06": {"on_each_member's_sign": {"agree": 2, "disagree": 0}, "on_each_pair's_order": {"agree": 0, "disagree": 0, "too_close_to_tell": 1}, "mean_difference": 0.29, "mean_absolute_difference_as_percent_of_the_mean_size": 10.3, "mean_absolute_difference_in_changes_between_members_as_percent_of_their_mean_size": null}, "r²SCAN against HSE06": {"on_each_member's_sign": {"agree": 2, "disagree": 0}, "on_each_pair's_order": {"agree": 0, "disagree": 0, "too_close_to_tell": 1}, "mean_difference": -0.04, "mean_absolute_difference_as_percent_of_the_mean_size": 1.4, "mean_absolute_difference_in_changes_between_members_as_percent_of_their_mean_size": null}, "r²SCAN+rVV10 against HSE06": {"on_each_member's_sign": {"agree": 2, "disagree": 0}, "on_each_pair's_order": {"agree": 0, "disagree": 0, "too_close_to_tell": 1}, "mean_difference": -0.07, "mean_absolute_difference_as_percent_of_the_mean_size": 2.5, "mean_absolute_difference_in_changes_between_members_as_percent_of_their_mean_size": null}, "RPBE against HSE06": {"on_each_member's_sign": {"agree": 2, "disagree": 0}, "on_each_pair's_order": {"agree": 0, "disagree": 0, "too_close_to_tell": 1}, "mean_difference": -0.335, "mean_absolute_difference_as_percent_of_the_mean_size": 11.9, "mean_absolute_difference_in_changes_between_members_as_percent_of_their_mean_size": null}}}, {"quantity": "the reaction energy, in eV", "methods_and_checks": ["Plane-wave PAW DFT, with waves that fade out about a cutoff of 510 eV and end at 561, the one k-point (¼, ¼, ¼) and 0.01 eV of Gaussian smearing. A learned potential proposed each route, and r²SCAN and HSE06 each relaxed its ends and its elastic band, unless a member's note says otherwise. The other hybrids are single points on HSE06's path, and the other functionals on r²SCAN's. Each member has its own lowest route, so the partner atoms can differ, as well as what the series changes. A route has a start and an end. Each is this route's own local minimum, with the reactants or the products side by side, and their lowest form can lie well under it. A site alone was relaxed once from the clean stack's structure, with no search for lower forms. Against 10 measured activation energies of H₂'s reaction with dangling bonds and of the H's loss, with zero-point terms, HSE06 was 0.35 eV off on average (16% of their size). That missed our marks, but beat predicting no change between like cases. The others' mean misses were: HISS 0.36 eV (17%), r²SCAN 0.39 eV (18%). At the Si and Ge of a channel, its barriers counted from H₂ in the gas were on average 0.33 eV too low (21%), and its energies to free an H atom 0.48 eV too high (18%). Some of the measured barriers count from H₂ dissolved in the oxide, which could move that first error by 0.1 eV (6%) either way. Those are all in Si, SiGe, SiC or SiO₂, and no other material's, passivant's or step's energy was checked."], "members": [{"member": "0%: a vacancy of O, with Si", "note": "In HSE06 and r²SCAN the program warned that an end may lie above its minimum, which would make the barrier from it too low. In HSE06 the path dips at least 0.07 eV under its start on that side of the top, so the barrier from that dip is higher. In r²SCAN another route's start, with the reactants placed otherwise, lies 0.06 eV under this one's, so the barrier from there is that much higher.", "HSE06": -1.67, "HISS": -1.84, "r²SCAN": -1.72, "r²SCAN+rVV10": -1.68, "RPBE": -1.54}, {"member": "25%: a vacancy of O, with Si₀.₇₅Ge₀.₂₅", "note": "In r²SCAN another route's end, with the products placed otherwise, lies 0.08 eV under this one's, so the barrier from there is that much higher.", "HSE06": -1.55, "HISS": -1.72, "r²SCAN": -1.64, "r²SCAN+rVV10": -1.63, "RPBE": -1.32}], "agreement": {"margin": 0.05, "all methods": {"on_each_member's_sign": {"agree": 2, "disagree": 0}, "on_each_pair's_order": {"agree": 0, "disagree": 0, "too_close_to_tell": 1}}, "HISS against HSE06": {"on_each_member's_sign": {"agree": 2, "disagree": 0}, "on_each_pair's_order": {"agree": 1, "disagree": 0}, "mean_difference": -0.17, "mean_absolute_difference_as_percent_of_the_mean_size": 10.6, "mean_absolute_difference_in_changes_between_members_as_percent_of_their_mean_size": 0.0}, "r²SCAN against HSE06": {"on_each_member's_sign": {"agree": 2, "disagree": 0}, "on_each_pair's_order": {"agree": 1, "disagree": 0}, "mean_difference": -0.07, "mean_absolute_difference_as_percent_of_the_mean_size": 4.3, "mean_absolute_difference_in_changes_between_members_as_percent_of_their_mean_size": 33.3}, "r²SCAN+rVV10 against HSE06": {"on_each_member's_sign": {"agree": 2, "disagree": 0}, "on_each_pair's_order": {"agree": 0, "disagree": 0, "too_close_to_tell": 1}, "mean_difference": -0.045, "mean_absolute_difference_as_percent_of_the_mean_size": 2.8, "mean_absolute_difference_in_changes_between_members_as_percent_of_their_mean_size": 58.3}, "RPBE against HSE06": {"on_each_member's_sign": {"agree": 2, "disagree": 0}, "on_each_pair's_order": {"agree": 1, "disagree": 0}, "mean_difference": 0.18, "mean_absolute_difference_as_percent_of_the_mean_size": 11.2, "mean_absolute_difference_in_changes_between_members_as_percent_of_their_mean_size": 83.3}}}, {"quantity": "the top's height over the separated reactants, with the site neutral, any molecule in the gas and any carrier at the band edge of the material that each member names, in eV", "methods_and_checks": ["Plane-wave PAW DFT, with waves that fade out about a cutoff of 510 eV and end at 561, the one k-point (¼, ¼, ¼) and 0.01 eV of Gaussian smearing. A learned potential proposed each route, and r²SCAN and HSE06 each relaxed its ends and its elastic band, unless a member's note says otherwise. The other hybrids are single points on HSE06's path, and the other functionals on r²SCAN's. Each member has its own lowest route, so the partner atoms can differ, as well as what the series changes. A route has a start and an end. Each is this route's own local minimum, with the reactants or the products side by side, and their lowest form can lie well under it. A site alone was relaxed once from the clean stack's structure, with no search for lower forms. Against 10 measured activation energies of H₂'s reaction with dangling bonds and of the H's loss, with zero-point terms, HSE06 was 0.35 eV off on average (16% of their size). That missed our marks, but beat predicting no change between like cases. The others' mean misses were: HISS 0.36 eV (17%), r²SCAN 0.39 eV (18%). At the Si and Ge of a channel, its barriers counted from H₂ in the gas were on average 0.33 eV too low (21%), and its energies to free an H atom 0.48 eV too high (18%). Some of the measured barriers count from H₂ dissolved in the oxide, which could move that first error by 0.1 eV (6%) either way. Those are all in Si, SiGe, SiC or SiO₂, and no other material's, passivant's or step's energy was checked."], "members": [{"member": "0%: a vacancy of O, with Si", "note": "In HSE06 and r²SCAN the program warned that an end may lie above its minimum, which would make the barrier from it too low. In HSE06 the path dips at least 0.07 eV under its start on that side of the top, so the barrier from that dip is higher. In r²SCAN another route's start, with the reactants placed otherwise, lies 0.06 eV under this one's, so the barrier from there is that much higher.", "HSE06": 1.08, "HISS": 1.18, "r²SCAN": 0.82, "r²SCAN+rVV10": 0.67, "RPBE": 1.16}, {"member": "25%: a vacancy of O, with Si₀.₇₅Ge₀.₂₅", "note": "In r²SCAN another route's end, with the products placed otherwise, lies 0.08 eV under this one's, so the barrier from there is that much higher.", "HSE06": 1.09, "HISS": 1.16, "r²SCAN": 0.79, "r²SCAN+rVV10": 0.63, "RPBE": 1.29}], "agreement": {"margin": 0.05, "all methods": {"on_each_member's_sign": {"agree": 2, "disagree": 0}, "on_each_pair's_order": {"agree": 0, "disagree": 0, "too_close_to_tell": 1}}, "HISS against HSE06": {"on_each_member's_sign": {"agree": 2, "disagree": 0}, "on_each_pair's_order": {"agree": 0, "disagree": 0, "too_close_to_tell": 1}, "mean_difference": 0.085, "mean_absolute_difference_as_percent_of_the_mean_size": 7.8, "mean_absolute_difference_in_changes_between_members_as_percent_of_their_mean_size": null}, "r²SCAN against HSE06": {"on_each_member's_sign": {"agree": 2, "disagree": 0}, "on_each_pair's_order": {"agree": 0, "disagree": 0, "too_close_to_tell": 1}, "mean_difference": -0.28, "mean_absolute_difference_as_percent_of_the_mean_size": 25.8, "mean_absolute_difference_in_changes_between_members_as_percent_of_their_mean_size": null}, "r²SCAN+rVV10 against HSE06": {"on_each_member's_sign": {"agree": 2, "disagree": 0}, "on_each_pair's_order": {"agree": 0, "disagree": 0, "too_close_to_tell": 1}, "mean_difference": -0.435, "mean_absolute_difference_as_percent_of_the_mean_size": 40.1, "mean_absolute_difference_in_changes_between_members_as_percent_of_their_mean_size": null}, "RPBE against HSE06": {"on_each_member's_sign": {"agree": 2, "disagree": 0}, "on_each_pair's_order": {"agree": 0, "disagree": 0, "too_close_to_tell": 1}, "mean_difference": 0.14, "mean_absolute_difference_as_percent_of_the_mean_size": 12.9, "mean_absolute_difference_in_changes_between_members_as_percent_of_their_mean_size": null}}}]}